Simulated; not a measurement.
{"formula": "AgBiMo4O14", "space_group": "I4", "property": "Seebeck coefficient against doping and temperature", "of": {"carriers": "holes"}, "method": {"name": "Boltzmann equation at a constant relaxation time, on r²SCAN's bands with spin–orbit coupling", "program": "The DFT code and BoltzTraP2 26.3.1", "known_error": "In our only tests with gaps over 1 eV in r²SCAN, on three oxides and TiCoSb, whose gaps reach 2.2 eV, it fell short of all 14 measured coefficients, typically by a third."}, "notes": ["BoltzTraP2 interpolated the bands from 93 k-points that symmetry leaves distinct, and misses further points near the edges by about 1 meV.", "Each mass is that of one parabolic band with as many holes and the same conductivity or Seebeck coefficient.", "The values without an axis are for grains of all orientations side by side.", "While one sign of carrier conducts, the coefficient depends on how the relaxation time changes with energy, and not on its length. The second set of values has scattering in proportion to the density of states, which in doped crystals missed measurements by more, nearly always falling short, and sometimes had the wrong sign.", "The highest power factor is sought among the dopings of 10¹⁷ to 10²¹ per cm³ that give the coefficient the carriers' own sign, and leave the Fermi level within 0.5 eV of the gap.", "Doping only moves the Fermi level in the static crystal's bands, which is crude at 10²¹ per cm³. Phonon drag and polarons are left out, and whether the crystal can be so doped or so heated isn't calculated.", "The remaining notes are on the crystal's structure and ground state.", "r²SCAN puts Cu's and Ag's filled d levels too high, so such a compound's gap is typically 0.8 to 1.5 eV too narrow, and can close.", "With spin–orbit coupling a gap in r²SCAN is usually too narrow, so it needn't be nearer the real one than the gap without."], "caution": "Some of these results are doubtful; see the notes after them.", "structure": {"cell": {"a": 8.939, "c": 8.26}, "sites": [["Ag", "2a", 0, 0, 0.0025], ["Bi", "2a", 0, 0, 0.4089], ["Mo", "8c", 0.1226, 0.3333, 0.7178], ["O", "4b", 0, 0.5, 0.1828], ["O", "8c", 0.0656, 0.2449, 0.8917], ["O", "8c", 0.1039, 0.2095, 0.5556], ["O", "8c", 0.1097, 0.8091, 0.2365]], "relaxed_in": "r²SCAN", "starting_structure": "a calculated one from the Open Quantum Materials Database"}, "values": {"net_doping_per_cm3": [1e+18, 1e+19, 1e+20, 1e+21], "seebeck_coefficient_microvolt_per_K": {"300 K": [756, 557, 357, 146], "600 K": [760, 562, 362, 153], "900 K": [782, 584, 385, 182]}, "seebeck_coefficient_with_scattering_by_density_of_states_microvolt_per_K": {"300 K": [767, 568, 369, 158], "600 K": [775, 576, 377, 170], "900 K": [808, 611, 412, 214]}, "seebeck_coefficient_by_axis_microvolt_per_K": {"a": {"300 K": [746, 548, 348, 136], "600 K": [758, 559, 360, 151], "900 K": [790, 592, 393, 194]}, "c": {"300 K": [769, 570, 371, 159], "600 K": [764, 566, 366, 155], "900 K": [773, 575, 375, 168]}}, "conductivity_over_relaxation_time_1e18_per_ohm_m_s": {"300 K": [0.00026, 0.0026, 0.026, 0.23], "600 K": [0.00014, 0.0014, 0.014, 0.12], "900 K": [0.0001, 0.001, 0.01, 0.09]}, "conductivity_over_relaxation_time_by_axis_1e18_per_ohm_m_s": {"a": {"300 K": [0.00023, 0.0023, 0.023, 0.19], "600 K": [0.00012, 0.0012, 0.012, 0.1], "900 K": [8.7e-05, 0.00087, 0.0086, 0.076]}, "c": {"300 K": [0.00033, 0.0033, 0.032, 0.29], "600 K": [0.00019, 0.0019, 0.019, 0.17], "900 K": [0.00014, 0.0014, 0.013, 0.12]}}, "fermi_level_below_the_valence_band_top_eV": {"300 K": [-0.21, -0.15, -0.09, -0.02], "600 K": [-0.43, -0.31, -0.19, -0.07], "900 K": [-0.66, -0.48, -0.3, -0.11]}, "conductivity_mass_in_electron_masses": {"300 K": [110, 110, 110, 120], "600 K": [190, 200, 200, 230], "900 K": [270, 270, 280, 310]}, "seebeck_mass_in_electron_masses": {"300 K": [7.6, 7.6, 7.5, 5.9], "600 K": [4.0, 3.9, 3.9, 3.1], "900 K": [3.1, 3.1, 3.1, 2.7]}, "highest_power_factor_over_relaxation_time_1e10_W_per_m_K2_s": {"300 K": 0.56, "600 K": 0.32, "900 K": 0.3}, "doping_at_that_power_factor_per_cm3": {"300 K": 6e+20, "600 K": 6e+20, "900 K": 8e+20}, "seebeck_coefficient_at_that_power_factor_microvolt_per_K": {"300 K": 202, "600 K": 208, "900 K": 203}, "gap_of_these_bands_eV": 2.49}, "ground_state": {"method": "r²SCAN", "program": "dft", "energy_above_hull_meV_per_atom": 45, "magnetic_order": "none"}, "notes_on_the_results": {"notes": ["The holes are so heavy that they may hop rather than move in bands, which the calculation assumes.", "The bands have a gap of 2.49 eV, against a gap of 2.82 eV without spin–orbit coupling.", "Within 0.3 eV of their top, the valence bands have maxima at the zone-boundary point k = (0.5, 0, 0.5) (one valley) and at Γ (one valley, 0.26 eV lower). Here k is in the reciprocal axes of the conventional cell. Valleys with a barrier of under 15 meV between them count as one."]}, "run_times": {"this_property": ["r²SCAN+SOC single point with band energies, 2 runs (20 atoms, 3×3×3 k-mesh): 19 s (bands at 20 k-points) and 65 s (bands at 105 k-points) on 16 vCPUs (AMD EPYC).", "BoltzTraP2, band interpolation and Boltzmann transport (20 atoms, 24 bands, 93 irreducible k-points): 6 s on 4 vCPUs (AMD EPYC).", "BoltzTraP2, band interpolation and search for valleys (20 atoms, 24 bands, 93 irreducible k-points): 2 s on 4 vCPUs (AMD EPYC).", "Together these used 23 vCPU-minutes."]}}